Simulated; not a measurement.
{"formula": "ZrTa2Co9", "space_group": "R-3m", "property": "magnetocrystalline anisotropy and orbital moments", "method": {"name": "r²SCAN with spin–orbit coupling, in the projected form, by second variation, summed by tetrahedra, without the spins' canting", "program": "dft", "known_error": "On 20 ferromagnetic metals in our tests, given their measured structures and orders, it had the measured easy direction for 16 and the anisotropy constant within a factor of two for 10, but another order can reverse its sign. r²SCAN has no unique form for spins that can tilt. On 60 random magnets with small cells, in the DFT code but with smearing, older PAW data and coarser k-meshes, the spin–orbit part in its multicollinear form, which we trust less, differed from the projected form's by a median of 21%, and had the other sign for 6."}, "notes": ["The anisotropy is for 0 K, and includes the dipolar energy. We haven't tested the orbital moments against measurements.", "An element's sites are numbered as they come in the structure.", "The remaining notes are on the crystal's structure and ground state.", "r²SCAN puts the magnetic metals Cr, Fe and Co too low in energy beside many of their compounds, so one that has been made can seem unstable, most of all where that element is among its competing phases.", "r²SCAN can give a metal moments that are too large, or that the real one lacks, and can choose the wrong order."], "caution": "Some of these results are doubtful; see the notes after them.", "structure": {"cell": {"a": 4.757, "c": 23.43}, "sites": [["Zr", "3a", 0, 0, 0], ["Ta", "6c", 0, 0, 0.1429], ["Co", "3b", 0, 0, 0.5], ["Co", "6c", 0, 0, 0.3342], ["Co", "18h", 0.1651, 0.8349, 0.2488]], "relaxed_in": "r²SCAN", "starting_structure": "a calculated one from the Alexandria database"}, "values": {"anisotropy_constant_MJ_per_m3": -0.12, "anisotropy_energy_meV_per_magnetic_atom": -0.012, "easy_plane_at_right_angles_to": "c", "direction_is_clear_of_the_k_point_error": false, "spin_magnetisation_T": 1.0, "orbital_moments_μB": {"spins along c": {"Zr": -0.027, "Co1": 0.134, "Co2": 0.1, "Co3": 0.092}, "spins along a": {"Zr": -0.041, "Co1": 0.104, "Co2": 0.073, "Co3": 0.097}}}, "ground_state": {"method": "r²SCAN", "program": "dft", "energy_above_hull_meV_per_atom": 57, "magnetic_order": "ferromagnetic"}, "notes_on_the_results": {"notes": ["Spin–orbit coupling is added to the collinear state by second variation. In r²SCAN the spin moments within atomic spheres are Zr −0.40, Co1 1.69, Co2 1.69, Co3 1.65 μB. The magnetic atoms are taken to be those of Co1, Co2 and Co3.", "The spins come out lying in the plane at right angles to c. Along c they cost 0.0125 meV per magnetic atom more, so K = −0.118 MJ/m³, to within about 0.202 from the k-points and how they are summed. K is too near its error, so which direction is easier isn't settled.", "In meV per magnetic atom, the energy along a less that along c is made of +0.0215 from spin–orbit coupling in second variation with smearing, −0.0429 from removing the smearing and +0.0088 from the dipolar fields between the atoms (without a sample's shape). Half the change in each element's spin–orbit energy is Zr +0.0267, Ta −0.1747, Co +0.1790. That splits what two elements cause together equally between them, and would add up to the first part if second order were exact. The shares leave out what removing the smearing adds, so they are at best a rough guide to which element causes the anisotropy.", "Orbital moments are means over a site's atoms, projected on orthogonalised (Löwdin) atomic orbitals, in second variation, and positive where parallel to the atom's spin.", "The anisotropy field 2|K|/M would be 0.295 T, but no field, magnetic hardness or energy product is given as a value, since K's sign isn't settled.", "The elements' parts nearly cancel, so second variation may be far off a self-consistent result.", "The dipolar part is summed over the spin density of the run without spin–orbit coupling. It leaves out each atom's field on itself, taking an atom to be all the points that lie nearest to it. With touching spheres as the atoms, it would be +0.0094 meV per magnetic atom, in place of +0.0088.", "In its projected form, r²SCAN sees the spin density only along the direction that is being tested, so a tilt of the spins away from that direction has no exchange field. Symmetry lets the spins cant when they lie along some of these directions. The projected form leaves out the energy of that canting, which can exceed the whole anisotropy, and reverse its sign.", "The finest k-mesh has 6,912 points. The directions' energies are summed on it by tetrahedra, which have no smearing but converge more slowly with the k-mesh. The density, the spin and orbital moments and the elements' shares have a Gaussian smearing of 0.1 eV. The PAW data and the cutoff, of 561 eV, are the defaults of the DFT code."]}, "run_times": {"this_property": ["r²SCAN single point (12 atoms, 256 k-points, spin-polarised): 1.7 min on 4 vCPUs (Intel Xeon).", "NumPy and SciPy, dipolar sum over the spin density: 16 s on 4 vCPUs (Intel Xeon).", "r²SCAN single point with force-theorem magnetic anisotropy, continued from the converged state, 2 runs (12 atoms, 256 k-points, spin-polarised): 15 min (2,048-point k-mesh for the non-self-consistent bands) and 33 min (6,912-point k-mesh for the non-self-consistent bands) on 4 vCPUs (Intel Xeon).", "Together these used 3.3 vCPU-hours."]}}